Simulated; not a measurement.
{"material": "amorphous SiO₂/largely crystalline HfO₂ with an oxide layer of 50% Al and 50% Ho, at 10.9×10¹⁴ cations/cm²", "family": "thinner and thicker dipole layers between amorphous silica and largely crystalline hafnia", "design": {"dopant": "Al", "codopant": "Ho", "share": 50, "cations": 12}, "added_cations_1e14_per_cm2": {"Al": 5.44, "Ho": 5.44}, "method": "Learned potentials made this structure. NEP89 quenched the two films, and PET-MAD relaxed them, and then, with every mass set to 25 u, melted the middle of the stack at 5000 K, held it at 3200 K for 4.5 ps, cooled it to 1400 K in 9 ps and then to 100 K, and relaxed it. r²SCAN in our DFT code at 500 eV (PAW, Γ point, dipole correction) then relaxed it for up to 12 steps, towards 0.12 eV/Å. Atoms tagged 0 stayed where the potentials put them, and those tagged 2 moved as one body. The undoped stacks' and crystalline oxides' values were calculated beforehand in our DFT code, with the same PAW files. A threshold shift is the vacuum step of a blank, which is the same stack with a layer of HfO₂, less this stack's. The learned potential is poor for open 4f shells, so it melted Y in place of Ho, and only the DFT relaxation tells the two apart. There Ho is trivalent, with its 4f electrons held in the core, so their levels are left out of the gap. The blank's layer has as many cations as this one. What HSE06 adds to the blank is taken from a blank with eight. No cell was tested for whether bonds still join the silica to the hafnia.", "check_against_measurements": "At this dose the method failed its check. With La, Al and Y, mean shifts from the blank were 0.37 V off, where predicting no shift gives 0.29, though the three came out in the measured order. From the stack with no layer, which wasn't the check's zero, they were 0.20 V off. The measured values were interpolated or scaled from other doses, and the other elements and quantities are unchecked at this one. Measured with Al alone, in other stacks: +40 mV for each 10¹⁴/cm² (Suarez-Segovia et al., IEEE Electron Device Letters), and +0.12 V for 0.56 nm of its oxide (Zheng et al., IEEE Transactions on Electron Devices, 2022). No measured shift was compared for Ho.", "limits": "There is no silicon channel, gate metal or fixed charge, and the layer was put at the interface by hand. The potentials have no explicit long-range electrostatics. PET-MAD's energies favour large dipoles more than r²SCAN's do, so it probably exaggerates differences between layers. The slab's free faces can set its gap. The melt's height is fixed by an assumed volume for each oxide, which the added thickness mostly repeats.", "note": "This is one small glass. Its step scatters from glass to glass by 0.6 to 1.2 V, depending on the layer, so only the mean of many is a prediction. A state's shares are as our DFT code divides it among the atoms, and another division would give other shares.", "caution": "Some of these results are doubtful; see the notes after them.", "zero_of_the_shifts": "The blank only adds HfO₂ to HfO₂, which should shift nothing, yet its vacuum step lies 0.41 ± 0.05 V from that of the stack with no layer, for an unknown cause. So the zero of these shifts is unsure by about that much, and those from the blank were mostly more negative than the measured ones. This layer's mean shift is negative from the blank and positive from the stack with no layer, so the calculation doesn't show which way it moves a threshold.", "threshold_shift_of_all_cells_V": {"mean": -0.282, "standard_error": 0.087, "cells": 128, "mean_from_the_stack_with_no_layer": 0.128}, "r2SCAN": {"vacuum_step_hafnia_less_silica_eV": -1.974, "slab_gap_eV": 3.988, "highest_filled_state_shares": {"Si": 0.03, "O": 0.96, "Hf": 0.0, "Al": 0.0, "Ho": 0.01}, "lowest_empty_state_shares": {"Si": 0.0, "O": 0.4, "Hf": 0.59, "Al": 0.0, "Ho": 0.01}, "threshold_shift_V": 1.269, "largest_force_left_eV_per_angstrom": 0.098, "dopants": {"Al": {"effective_coordination_number": 4.19, "oxygen_bond_angstrom": 1.809, "share_of_its_oxygens_on_Si": 0.29, "share_of_its_oxygens_on_Hf": 0.48}, "Ho": {"effective_coordination_number": 5.08, "oxygen_bond_angstrom": 2.248, "share_of_its_oxygens_on_Si": 0.47, "share_of_its_oxygens_on_Hf": 0.5}}, "Si_O_Si_bridges": 41, "oxygens_on_one_Si": 14, "O_O_bonds": 0}, "structure_from_the_learned_potentials": {"cell_angstrom": [10.5, 10.5, 30.0], "elements": "Si Si O O Si O Si O O O O O Si O O O Si O O O O Si O O Si O O O O O Si O O O O O O Si O O Si O O O Si O O O O O O Si O Si O O O Si O Si Si O Si Si Si Si Si O Si O Si O O O O Hf O Hf O O Hf O O Hf Hf Hf O Hf Hf O Hf O O O O O O O O Hf Hf O O O Hf Hf O Hf O O O O O Hf O O Hf Hf O O O Hf O O O O O Hf O O O Hf Hf O O O O Hf Hf Hf O O O O O O O Al O Al Ho O Ho O Ho O O Al Ho O O O O O Al Ho O O O Ho Al O O Al", "tags": "111011001010100101001111001110011000111011100111001000000111101000000110222122221111121121111222212122212212221121122211112111211122212211212121111111111111111111111111111111", "positions_angstrom": [[8.982, 7.122, 11.701], [0.686, 5.743, 13.544], [9.383, 7.585, 10.182], [8.092, 8.083, 7.833], [0.335, 3.201, 9.078], [1.402, 6.881, 14.539], [3.524, 4.917, 7.858], [3.116, 3.634, 6.914], [2.053, 8.154, 9.636], [4.098, 6.416, 5.367], [5.044, 3.138, 12.174], [0.769, 2.7, 5.937], [0.711, 1.094, 11.255], [2.774, 8.664, 6.337], [2.64, 6.227, 7.499], [7.979, 1.387, 9.45], [5.498, 5.743, 5.999], [0.509, 4.725, 9.504], [1.29, 6.825, 5.411], [4.812, 10.078, 5.931], [4.259, 9.144, 10.581], [6.078, 2.892, 10.99], [1.981, 5.204, 12.772], [3.913, 1.725, 14.062], [6.309, 0.128, 6.125], [5.06, 5.32, 7.505], [5.792, 8.138, 12.442], [3.803, 6.773, 11.675], [3.388, 4.737, 9.428], [6.863, 2.955, 7.568], [2.055, 2.389, 6.894], [5.514, 1.961, 9.792], [1.845, 10.362, 14.712], [10.346, 6.828, 7.752], [1.585, 2.335, 8.452], [8.13, 5.674, 8.846], [0.108, 2.364, 10.441], [7.023, 9.207, 12.65], [7.188, 10.16, 11.33], [6.619, 6.899, 5.943], [8.196, 0.872, 10.956], [9.668, 0.42, 11.48], [5.97, 6.945, 10.09], [3.594, 10.123, 8.366], [2.75, 7.057, 6.106], [7.936, 5.88, 11.506], [6.421, 4.271, 10.269], [8.378, 8.27, 12.646], [6.418, 1.572, 5.366], [9.166, 7.465, 5.511], [6.263, 2.557, 14.568], [3.431, 10.082, 6.759], [10.021, 4.987, 6.0], [7.791, 7.989, 6.225], [2.642, 0.963, 6.396], [6.151, 4.342, 5.391], [6.517, 0.387, 7.71], [1.62, 7.227, 16.168], [1.269, 1.67, 12.647], [2.856, 9.523, 9.747], [4.884, 2.964, 13.772], [9.66, 3.036, 7.921], [7.056, 5.718, 10.102], [9.029, 7.041, 8.672], [10.364, 6.546, 6.141], [6.956, 3.012, 5.935], [6.589, 1.735, 8.595], [8.534, 3.008, 5.538], [9.867, 3.431, 6.346], [7.474, 2.258, 11.741], [4.938, 7.772, 11.094], [7.341, 9.453, 5.672], [5.888, 7.433, 24.628], [8.28, 9.182, 22.621], [3.08, 0.432, 24.576], [2.92, 2.319, 20.414], [5.559, 2.183, 22.817], [9.697, 0.429, 23.106], [5.887, 0.434, 24.629], [3.03, 9.184, 22.619], [4.721, 7.353, 17.565], [1.788, 0.642, 20.352], [9.279, 9.268, 18.956], [2.931, 9.231, 20.461], [8.437, 2.082, 17.215], [7.031, 9.182, 24.206], [9.476, 7.431, 20.845], [8.087, 2.147, 20.52], [4.446, 7.433, 23.102], [9.153, 5.668, 18.852], [10.329, 7.474, 18.715], [7.531, 0.342, 16.615], [9.434, 0.457, 20.982], [5.559, 5.682, 22.816], [3.03, 2.184, 22.619], [0.638, 0.43, 24.632], [3.03, 5.686, 22.619], [0.464, 6.397, 16.921], [8.328, 3.934, 24.58], [8.068, 5.724, 20.587], [1.783, 5.68, 24.207], [5.887, 3.934, 24.63], [0.308, 9.182, 22.819], [9.532, 2.11, 19.015], [7.033, 5.682, 24.207], [1.783, 2.181, 24.206], [4.351, 2.015, 19.0], [7.032, 2.182, 24.207], [0.638, 3.931, 24.634], [3.078, 3.933, 24.575], [4.216, 3.979, 20.884], [1.186, 5.983, 19.453], [8.28, 2.184, 22.622], [2.931, 5.603, 20.49], [7.248, 3.672, 17.055], [3.08, 7.433, 24.578], [9.695, 7.43, 23.107], [4.447, 3.934, 23.102], [4.171, 9.108, 18.881], [1.651, 3.862, 20.75], [9.503, 3.926, 20.914], [0.289, 4.105, 19.219], [0.308, 5.681, 22.82], [4.563, 3.399, 16.718], [3.393, 0.717, 16.766], [6.902, 7.291, 20.497], [0.307, 2.181, 22.822], [5.522, 0.341, 19.394], [4.208, 0.366, 20.978], [1.194, 8.8, 19.547], [0.639, 7.431, 24.631], [1.784, 9.18, 24.206], [9.696, 3.93, 23.107], [6.96, 1.79, 18.797], [8.329, 7.433, 24.581], [8.329, 0.431, 24.579], [7.026, 4.011, 20.298], [7.95, 9.042, 20.522], [4.447, 0.434, 23.104], [0.166, 0.217, 19.282], [5.558, 9.184, 22.816], [6.878, 0.381, 20.885], [8.28, 5.685, 22.622], [4.145, 5.866, 18.886], [8.569, 7.755, 17.086], [3.656, 7.433, 21.025], [7.381, 4.964, 14.813], [5.938, 4.326, 15.839], [1.828, 2.665, 15.499], [0.213, 3.308, 15.642], [5.46, 3.938, 18.745], [5.781, 8.765, 16.483], [8.533, 5.645, 16.62], [3.266, 6.902, 16.177], [5.495, 0.35, 15.478], [10.052, 3.815, 17.18], [9.257, 2.344, 15.249], [7.449, 9.12, 17.198], [8.223, 3.406, 13.707], [10.295, 6.51, 12.433], [1.492, 8.662, 16.841], [6.774, 9.336, 18.826], [2.027, 3.023, 18.439], [6.688, 10.068, 13.928], [1.812, 10.356, 16.426], [1.982, 6.075, 10.267], [0.526, 0.623, 17.384], [10.323, 4.648, 14.402], [1.848, 0.146, 10.511], [3.604, 6.284, 13.758], [3.061, 2.463, 17.04], [4.646, 4.486, 14.351], [5.959, 5.871, 16.945], [2.147, 1.427, 14.118]]}, "structure_after_r2SCAN": {"cell_angstrom": [10.5, 10.5, 30.0], "elements": "Si Si O O Si O Si O O O O O Si O O O Si O O O O Si O O Si O O O O O Si O O O O O O Si O O Si O O O Si O O O O O O Si O Si O O O Si O Si Si O Si Si Si Si Si O Si O Si O O O O Hf O Hf O O Hf O O Hf Hf Hf O Hf Hf O Hf O O O O O O O O Hf Hf O O O Hf Hf O Hf O O O O O Hf O O Hf Hf O O O Hf O O O O O Hf O O O Hf Hf O O O O Hf Hf Hf O O O O O O O Al O Al Ho O Ho O Ho O O Al Ho O O O O O Al Ho O O O Ho Al O O Al", "tags": "111011001010100101001111001110011000111011100111001000000111101000000110222122221111121121111222212122212212221121122211112111211122212211212121111111111111111111111111111111", "positions_angstrom": [[8.981, 7.096, 11.676], [0.684, 5.594, 13.422], [9.396, 7.581, 10.174], [8.092, 8.083, 7.833], [0.334, 3.201, 9.072], [1.425, 6.704, 14.424], [3.524, 4.917, 7.858], [3.116, 3.634, 6.914], [2.078, 8.124, 9.623], [4.098, 6.416, 5.367], [5.012, 3.069, 12.12], [0.769, 2.7, 5.937], [0.703, 1.068, 11.21], [2.774, 8.664, 6.337], [2.64, 6.227, 7.499], [7.99, 1.398, 9.422], [5.498, 5.743, 5.999], [0.514, 4.72, 9.5], [1.29, 6.825, 5.411], [4.812, 10.078, 5.931], [4.247, 9.143, 10.587], [6.065, 2.876, 10.952], [1.98, 5.096, 12.619], [3.96, 1.577, 13.981], [6.309, 0.128, 6.125], [5.06, 5.32, 7.505], [5.841, 8.093, 12.359], [3.812, 6.743, 11.638], [3.395, 4.736, 9.425], [6.863, 2.955, 7.568], [2.055, 2.389, 6.894], [5.496, 1.944, 9.764], [1.891, 10.206, 14.564], [10.346, 6.828, 7.752], [1.585, 2.335, 8.452], [8.13, 5.674, 8.846], [0.096, 2.355, 10.428], [7.053, 9.168, 12.565], [7.21, 10.105, 11.235], [6.619, 6.899, 5.943], [8.196, 0.844, 10.91], [9.663, 0.402, 11.442], [5.931, 6.93, 10.013], [3.594, 10.123, 8.366], [2.75, 7.057, 6.106], [7.883, 5.909, 11.481], [6.415, 4.263, 10.268], [8.425, 8.262, 12.633], [6.418, 1.572, 5.366], [9.166, 7.465, 5.511], [6.293, 2.45, 14.484], [3.431, 10.082, 6.759], [10.021, 4.987, 6.0], [7.791, 7.989, 6.225], [2.642, 0.963, 6.396], [6.151, 4.342, 5.391], [6.517, 0.387, 7.71], [1.658, 7.042, 16.04], [1.273, 1.625, 12.604], [2.856, 9.505, 9.731], [4.901, 2.843, 13.707], [9.66, 3.036, 7.921], [7.031, 5.719, 10.071], [9.029, 7.041, 8.672], [10.364, 6.546, 6.141], [6.956, 3.012, 5.935], [6.589, 1.735, 8.595], [8.534, 3.008, 5.538], [9.867, 3.431, 6.346], [7.45, 2.21, 11.704], [4.932, 7.754, 11.048], [7.341, 9.453, 5.672], [5.885, 7.23, 24.452], [8.278, 8.979, 22.445], [3.078, 0.229, 24.4], [2.927, 2.128, 20.242], [5.556, 1.98, 22.641], [9.694, 0.226, 22.93], [5.885, 0.23, 24.452], [3.028, 8.98, 22.443], [4.763, 7.172, 17.412], [1.809, 0.443, 20.183], [9.296, 9.08, 18.797], [2.951, 9.033, 20.287], [8.458, 1.911, 17.066], [7.029, 8.979, 24.03], [9.484, 7.232, 20.677], [8.093, 1.955, 20.351], [4.443, 7.23, 22.925], [9.18, 5.462, 18.691], [10.343, 7.28, 18.573], [7.539, 0.171, 16.48], [9.445, 0.262, 20.811], [5.556, 5.479, 22.64], [3.027, 1.981, 22.443], [0.636, 0.226, 24.456], [3.027, 5.483, 22.443], [0.504, 6.208, 16.794], [8.326, 3.73, 24.404], [8.079, 5.518, 20.415], [1.781, 5.477, 24.03], [5.885, 3.731, 24.454], [0.306, 8.978, 22.642], [9.545, 1.919, 18.856], [7.03, 5.479, 24.03], [1.781, 1.977, 24.03], [4.364, 1.823, 18.83], [7.03, 1.978, 24.031], [0.635, 3.728, 24.458], [3.076, 3.729, 24.398], [4.23, 3.777, 20.7], [1.2, 5.795, 19.311], [8.277, 1.98, 22.446], [2.951, 5.407, 20.31], [7.291, 3.516, 16.943], [3.077, 7.23, 24.401], [9.693, 7.227, 22.93], [4.444, 3.73, 22.926], [4.185, 8.902, 18.712], [1.656, 3.661, 20.6], [9.51, 3.724, 20.752], [0.308, 3.915, 19.065], [0.305, 5.477, 22.644], [4.613, 3.212, 16.596], [3.425, 0.535, 16.628], [6.921, 7.089, 20.319], [0.305, 1.978, 22.645], [5.538, 0.145, 19.216], [4.229, 0.157, 20.798], [1.213, 8.608, 19.381], [0.637, 7.227, 24.455], [1.782, 8.976, 24.029], [9.693, 3.727, 22.931], [6.965, 1.613, 18.639], [8.326, 7.23, 24.405], [8.326, 0.228, 24.403], [7.036, 3.814, 20.147], [7.958, 8.844, 20.344], [4.445, 0.231, 22.927], [0.183, 0.023, 19.122], [5.556, 8.98, 22.64], [6.884, 0.176, 20.71], [8.277, 5.481, 22.445], [4.163, 5.668, 18.712], [8.581, 7.561, 16.94], [3.669, 7.231, 20.851], [7.426, 4.812, 14.704], [5.985, 4.173, 15.729], [1.872, 2.508, 15.399], [0.245, 3.129, 15.495], [5.473, 3.737, 18.607], [5.784, 8.614, 16.307], [8.581, 5.461, 16.481], [3.301, 6.713, 16.033], [5.515, 0.224, 15.389], [10.084, 3.636, 17.029], [9.282, 2.172, 15.115], [7.462, 8.93, 17.018], [8.248, 3.255, 13.62], [10.266, 6.416, 12.391], [1.536, 8.487, 16.682], [6.784, 9.126, 18.648], [2.062, 2.848, 18.3], [6.684, 10.05, 13.817], [1.847, 10.18, 16.275], [1.996, 6.055, 10.243], [0.56, 0.435, 17.231], [10.355, 4.47, 14.27], [1.827, 0.122, 10.466], [3.588, 6.108, 13.649], [3.111, 2.28, 16.924], [4.659, 4.363, 14.288], [6.016, 5.709, 16.826], [2.196, 1.285, 14.018]]}, "notes_on_the_results": {"known_limit": "Where our DFT code holds a lanthanide's 4f shell in the core, it uses pslibrary's PAW files with an added f projector. That projector was set by agreement with VASP, so a repeat in VASP isn't wholly independent. "}, "run_times": ["melt and quench of 2 cells with the learned potential PET-MAD, 64 runs (174 atoms): 2,247 to 5,195 s each on 4 vCPUs (AMD EPYC, Intel Xeon).", "r²SCAN relaxation in our DFT code, 128 runs (174 atoms): 154 to 872 s each on 16 vCPUs (AMD EPYC, Intel Xeon).", "HSE06 single point in our DFT code, 4 runs (174 atoms): 819 to 1,365 s each on 16 vCPUs (AMD EPYC, Intel Xeon)."]}